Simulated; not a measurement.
{"formula": "Mg2Ir3Al9", "space_group": "Cmcm", "property": "Mössbauer parameters", "of": {"nucleus": "193Ir"}, "method": {"name": "r²SCAN", "program": "dft", "known_error": "These runs use's own PAW data, which differ from the ground state's."}, "notes": ["Spin–orbit coupling is left out, which can move the gradients at and beside Ir. In our tests it moved some heavy elements' by next to nothing, and Bi's in Bi₂Se₃ by over half."], "caution": "Some of these results are doubtful; see the notes after them.", "values": {"sites": {"Ir1": {"isomer_shift_mm_per_s": 0.8, "quadrupole_splitting_mm_per_s": -2.94, "Vzz_1e21_V_per_m2": -19.0, "asymmetry": 0.1, "Vzz_axis": "at 37° to its shortest bond (to Al)"}, "Ir2": {"isomer_shift_mm_per_s": 0.88, "quadrupole_splitting_mm_per_s": 1.22, "Vzz_1e21_V_per_m2": 7.88, "asymmetry": 0.11, "Vzz_axis": "at 57° to its shortest bond (to Al)"}}, "mean_isomer_shift_mm_per_s": 0.85}, "structure": {"cell": {"a": 12.791, "b": 7.471, "c": 9.411}, "sites": [["Mg", "8g", 0.1626, 0.1608, 0.25], ["Ir", "4a", 0, 0, 0], ["Ir", "8e", 0.3267, 0, 0], ["Al", "4c", 0, 0.873, 0.25], ["Al", "8f", 0, 0.3335, 0.0597], ["Al", "8g", 0.108, 0.553, 0.25], ["Al", "16h", 0.1665, 0.1692, 0.5721]], "relaxed_in": "r²SCAN", "starting_structure": "a guess, made by putting other elements into another crystal's structure, and relaxing or resizing it with learned potentials"}, "ground_state": {"method": "r²SCAN", "program": "dft", "energy_above_hull_meV_per_atom": 30, "magnetic_order": "none"}, "notes_on_the_results": {"notes": ["The parameters are for atoms at rest. Velocities are for the γ ray of 73 keV. The splitting has the sign of eQVzz, for the ground level's tabulated quadrupole moment Q of +751 mb (Stone, IAEA, INDC(NDS)-0833, 2021). A site's number counts its element's sites in the structure's order.", "At Ir2, a coarser mesh of k-points changes the quadrupole splitting by 0.10 mm/s.", "By Löwdin's projections in the DFT code, Ir1's d orbitals hold 8.29 electrons, and dxy + dx²−y² − (dxz + dyz)/2 − dz² is +0.06, with z along the axis of Vzz; Ir2's d orbitals hold 8.28 electrons, and dxy + dx²−y² − (dxz + dyz)/2 − dz² is −0.03, with z along the axis of Vzz. These counts move charge from anions to cations, so they compare only between sites with like neighbours, and to about 0.03 electron. A positive imbalance makes Vzz more positive, but uneven p orbitals, which aren't counted, often outweigh it.", "The isomer shift is against Ir metal, from the density at the nucleus by a straight line that is fitted to the measured shifts of 7 sites. So few sites make the known error itself unsure, and five of them are complex ions, which we calculated in salts of our own choice."]}, "run_times": {"this_property": ["r²SCAN single point with electric field gradients (28 atoms, 240 k-points): 2.5 min on 4 vCPUs (Intel Xeon).", "r²SCAN single point with electric field gradients on a coarser k-mesh as a check (28 atoms, 144 k-points): 29 s on 4 vCPUs (Intel Xeon).", "r²SCAN single point (28 atoms, 192 k-points): 14 s on 16 vCPUs (AMD EPYC).", "Together these used 15 vCPU-minutes."]}}